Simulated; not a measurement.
{"formula": "TaMn2", "space_group": "P6_3/mmc", "property": "altermagnetism and spin splitting", "method": {"name": "r²SCAN", "program": "dft", "known_error": "Its classing of a given order agreed with a second analysis for all 137 antiferromagnets in our tests, so it is as sure as the calculated order and structure."}, "notes": ["The values leave out spin–orbit coupling.", "The remaining notes are on the crystal's structure and ground state.", "A non-collinear magnetic order, of which none was calculated, may be lower.", "r²SCAN can give a metal moments that are too large, or that the real one lacks, and can choose the wrong order."], "caution": "The crystal's structure or ground state is in some doubt; see the notes after the results.", "structure": {"cell": {"a": 4.972, "c": 7.988}, "sites": [["Ta", "4f", "1/3", "2/3", 0.0683], ["Mn", "2a", 0, 0, 0], ["Mn", "6h", 0.8284, 0.6568, 0.25]], "relaxed_in": "r²SCAN", "starting_structure": "a calculated one from the Materials Project"}, "values": {"is_altermagnet": false, "largest_spin_moment_within_a_sphere_μB": 2.76, "best_other_order_less_best_altermagnet_meV_per_magnetic_atom": -76}, "ground_state": {"method": "r²SCAN", "program": "dft", "energy_above_hull_meV_per_atom": 0, "magnetic_order": "antiferromagnetic"}, "notes_on_the_results": {"notes": ["In the calculated order, spins are opposed in 2/3 of the Mn2–Mn2 pairs at 2.41 Å and in all of the Mn1–Mn2 pairs at 2.48 Å. An element's sites are numbered as they come in the structure. The real crystal's pattern can be another.", "It isn't an altermagnet, since a translation takes one spin's atoms to the other's, which makes the two spins' bands the same at every k-point. Of the orders that were searched, the best altermagnet lies 76 meV per Mn higher. That compares the best order of each sort on the structure and k-points of the search's rougher runs, and so leaves out what each gains by relaxing.", "The remaining notes are on the crystal's structure and ground state.", "In its magnetic order, a distortion strains the crystal by up to 1.1% and shifts atoms by up to 0.06 Å, which is averaged out in the structure that is given."]}}